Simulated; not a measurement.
{"formula": "BaLaPdSe3", "space_group": "Cmcm", "property": "relaxed structure and formation energy", "method": {"name": "r²SCAN+rVV10", "program": "dft"}, "notes": ["A learned potential took the relaxation's first steps, and DFT finished it. No distortion of lower symmetry was looked for, except any that an order of spins or orbitals brings, so the crystal may be unstable against one.", "The hull is built from a list of measured and predicted phases of these elements, in the same method. Most of those were relaxed by a learned potential and then loosely by DFT, which in a few left the potential's cell as it was.", "In our tests the cohesive energies of 22 transition metals missed by 0.4 eV per atom on average, and a compound carries its elements' errors in proportion.", "The states at the Fermi level are averaged over about 0.1 eV.", "A label such as Se1 counts that element's sites, in the structure's order.", "Our list of phases has no other structure of this formula, so none was compared."], "structure": {"cell": {"a": 4.237, "b": 14.162, "c": 11.045}, "sites": [["Ba", "4c", 0, 0.2513, 0.25], ["La", "4a", 0, 0, 0], ["Pd", "4c", 0, 0.5231, 0.25], ["Se", "4c", 0, 0.9245, 0.25], ["Se", "8f", 0, 0.3576, 0.5681]], "relaxed_in": "r²SCAN+rVV10", "before_relaxation": {"source": "a calculated one from the Alexandria database", "space_group": "Cmcm", "cell": {"a": 4.286, "b": 14.444, "c": 11.089}, "sites": [["Ba", "4c", 0, 0.2499, 0.25], ["La", "4a", 0, 0, 0], ["Pd", "4c", 0, 0.5211, 0.25], ["Se", "4c", 0, 0.9221, 0.25], ["Se", "8f", 0, 0.3608, 0.5698]]}}, "values": {"formation_energy_eV_per_atom": -1.784, "energy_above_hull_meV_per_atom": 75, "cohesive_energy_eV_per_atom": 4.95, "band_gap_eV": 0.0, "states_at_fermi_level_per_eV_per_atom": 0.74, "unenhanced_sommerfeld_coefficient_mJ_per_K2_per_mol_of_atoms": 1.73, "density_g_per_cm3": 6.21, "volume_Å3_per_atom": 27.62, "magnetic_order": "none", "dimensions_of_bonding": 3, "is_polar": false, "nearest_neighbours_Å": {"Pd–Se": 2.54, "La–Se": 2.96, "Ba–Se": 3.24}, "neighbours": {"Ba": "8 Se (2 at 3.24, 4 at 3.30 and 2 at 3.82 Å)", "La": "6 Se (2 at 2.96 and 4 at 3.02 Å) and 4 Pd at 3.50 Å [LaSe₆ octahedron]", "Pd": "4 Se (2 at 2.54 and 2 at 2.63 Å) and 4 La at 3.50 Å [PdSe₄ tetrahedron, angles 100 to 113°]", "Se1": "2 Pd at 2.54 Å (113° apart), 2 La at 2.96 Å and 2 Ba at 3.24 Å", "Se2": "1 Pd at 2.63 Å, 2 La at 3.02 Å and 3 Ba (2 at 3.30 and 1 at 3.82 Å)"}, "shortest_distances_of_other_pairs_Å": {"Ba–Pd": 3.85}, "lowest_mixture_of_other_formulas": [{"formula": "BaLa2Se4", "space_group": "I-42d", "share_of_atoms": 0.583, "formation_energy_eV_per_atom": -2.383, "structure_is_from": "the Materials Project"}, {"formula": "Pd7Se4", "space_group": "P2_12_12", "share_of_atoms": 0.204, "formation_energy_eV_per_atom": -0.303, "structure_is_from": "the Materials Project"}, {"formula": "BaSe", "space_group": "Fm-3m", "share_of_atoms": 0.167, "formation_energy_eV_per_atom": -2.395, "structure_is_from": "the Materials Project"}, {"formula": "Pd4Se", "space_group": "P-42_1c", "share_of_atoms": 0.046, "formation_energy_eV_per_atom": -0.178, "structure_is_from": "the Materials Project"}], "energy_above_that_mixture_meV_per_atom": 75}, "notes_on_the_results": {"notes": ["Through its 8 Se, Ba shares faces with 2 Ba, edges with 4 Ba, 6 La and 3 Pd, and corners with 4 La and 4 Pd. Through its 6 Se, La shares edges with 6 Ba, 2 La and 4 Pd, and corners with 4 Ba and 2 La (La–Se–La 138°). Through its 4 Se, Pd shares edges with 3 Ba and 4 La, and corners with 4 Ba and 2 Pd (Pd–Se–Pd 113°).", "The formation energy is relative to bcc Ba, double hcp La, fcc Pd (ferromagnetic in r²SCAN+rVV10, unlike the real metal; the moments lower that metal by about 10 meV per Pd atom) and trigonal Se.", "No lower state came from starting with parallel or opposed spins. The first, coarse run had moments, which died in the relaxation."], "on_the_method": {"known_error": "On compounds with a large volume per atom in our tests, it missed measured formation enthalpies by 0.06 eV per atom and volumes by 1.7% on average. Its competing phases and elements may have used any of our builds. Put on one zero, their energies agreed within 0.13 meV per atom in nine of ten, but about one magnetic run in fifty ended in another state."}}, "run_times": {"relaxation_and_ground_state": ["The learned potential PET-MAD, first guess at the structure, which DFT may not use (12 atoms): 13 s on 4 vCPUs (Intel Xeon).", "r²SCAN+rVV10 single point, 3 runs (12 atoms): from 15 s (120 k-points, light settings) to 19 s (24 k-points, spin-polarised) on 4 vCPUs (AMD EPYC), summing to 52 s.", "r²SCAN+rVV10 single point, 9 runs: from 10 s (12 atoms, 120 k-points, spin-polarised, light settings) to 27 s (24 atoms, 72 k-points, spin-polarised, light settings) on 16 vCPUs (AMD EPYC), summing to 2.3 min.", "r²SCAN+rVV10 relaxation, 2 runs (12 atoms, 108 k-points, spin-polarised, 6 steps): 30 to 32 s each on 16 vCPUs (AMD EPYC).", "r²SCAN+rVV10 single point with band energies (12 atoms, 144 k-points, bands at 150 k-points): 21 s on 16 vCPUs (AMD EPYC).", "Together these used 64 vCPU-minutes."]}}